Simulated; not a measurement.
{"material": "amorphous SiO₂/largely crystalline HfO₂ with an oxide layer of 75% Y and 25% Rb", "family": "dipole layers between amorphous silica and largely crystalline hafnia", "design": {"dopant": "Y", "codopant": "Rb", "share": 25}, "added_cations_1e14_per_cm2": {"Rb": 1.81, "Y": 5.44}, "method": "Learned potentials made this structure. NEP89 quenched the two films, and PET-MAD relaxed them, and then, with every mass set to 25 u, melted the middle of the stack at 5000 K, held it at 3200 K for 4.5 ps, cooled it to 1400 K in 9 ps and then to 100 K, and relaxed it. r²SCAN at 500 eV (PAW, Γ point, dipole correction) then relaxed it for up to 12 steps, towards 0.12 eV/Å. Atoms tagged 0 stayed where the potentials put them, and those tagged 2 moved as one body. The undoped stacks' and crystalline oxides' values were calculated beforehand in the DFT code, with the same PAW files. A threshold shift is the vacuum step of a blank, which is the same stack with a layer of HfO₂, less this stack's.", "check_against_measurements": "This method missed its check: for six elements, differences between mean shifts were 0.32 V off, where 0.25 was allowed and predicting no change gives 0.44. That supports a large change's direction, and not its size. The other quantities are unchecked. No measured shift was compared for Rb. Measured with Y alone, in other stacks: −0.14 V for 0.1 nm of its oxide, and −0.22 V for 0.7 nm (Zheng et al., IEEE Transactions on Electron Devices, 2022).", "limits": "There is no silicon channel, gate metal or fixed charge, and the layer was put at the interface by hand. The potentials have no explicit long-range electrostatics. PET-MAD's energies favour large dipoles more than r²SCAN's do, so it probably exaggerates differences between layers. The slab's free faces can set its gap. The melt's height is fixed by an assumed volume for each oxide, which the added thickness mostly repeats.", "note": "This is one small glass. Its step scatters from glass to glass by 0.6 to 1.2 V, depending on the layer, so only the mean of many is a prediction. A state's shares are as the DFT code divides it among the atoms, and another division would give other shares.", "zero_of_the_shifts": "The blank only adds HfO₂ to HfO₂, which should shift nothing, yet its vacuum step lies 0.26 ± 0.05 V from that of the stack with no layer, for an unknown cause. So the zero of these shifts is unsure by about that much, and those from the blank were mostly more negative than the measured ones.", "threshold_shift_of_all_cells_V": {"mean": -1.014, "standard_error": 0.09, "cells": 125, "mean_from_the_stack_with_no_layer": -0.749}, "r2SCAN": {"vacuum_step_hafnia_less_silica_eV": -0.58, "slab_gap_eV": 4.203, "highest_filled_state_shares": {"Si": 0.0, "O": 0.94, "Hf": 0.05, "Y": 0.0, "Rb": 0.0}, "lowest_empty_state_shares": {"Si": 0.0, "O": 0.43, "Hf": 0.56, "Y": 0.01, "Rb": 0.0}, "threshold_shift_V": -1.198, "largest_force_left_eV_per_angstrom": 0.117, "dopants": {"Rb": {"effective_coordination_number": 6.48, "oxygen_bond_angstrom": 2.985, "share_of_its_oxygens_on_Si": 0.08, "share_of_its_oxygens_on_Hf": 0.92}, "Y": {"effective_coordination_number": 5.04, "oxygen_bond_angstrom": 2.253, "share_of_its_oxygens_on_Si": 0.33, "share_of_its_oxygens_on_Hf": 0.67}}, "Si_O_Si_bridges": 44, "oxygens_on_one_Si": 8, "O_O_bonds": 0}, "structure_from_the_learned_potentials": {"cell_angstrom": [10.5, 10.5, 29.0], "elements": "Si O O Si O O O O O O O O O O Si O O O O Si O Si O Si O O O Si O O Si O Si Si O O O O O Si O O Si Si Si Si Si O O O O O O Si Si O O O Si Si Si Si O O O O O O Si Si O O O O O Hf O O Hf Hf O O O Hf Hf O Hf O Hf O O Hf O O O O O O O O O O Hf Hf O Hf O Hf Hf Hf O O Hf O O O O O O O O Hf O O O O O O Hf O O Hf O Hf Hf O Hf O Hf Hf Hf O O O O O Y O O Y Rb O Y O O Y Y O O O Rb Y", "tags": "011000001100101101111111010100100110011011101011111001101100001100000110122221121212221222111222221221211121111121112211121121211222111122212122111111111111111111", "positions_angstrom": [[5.218, 5.362, 7.85], [2.31, 6.698, 14.657], [8.815, 5.938, 9.856], [4.324, 3.213, 5.961], [1.137, 1.319, 5.777], [6.629, 0.207, 5.979], [0.399, 10.289, 7.931], [4.559, 6.758, 7.291], [2.921, 4.004, 9.894], [2.129, 1.382, 12.303], [2.836, 3.386, 5.319], [2.194, 7.564, 6.507], [0.881, 8.511, 9.946], [7.838, 1.337, 8.097], [1.562, 3.439, 9.19], [0.616, 4.747, 9.272], [4.456, 1.588, 6.09], [8.969, 9.302, 9.501], [7.136, 4.596, 11.519], [8.87, 2.316, 13.876], [5.476, 5.291, 9.454], [4.448, 9.791, 9.312], [3.677, 0.327, 10.283], [8.276, 5.836, 11.388], [0.028, 6.51, 5.358], [10.211, 10.043, 11.696], [10.154, 7.907, 7.512], [0.91, 8.892, 11.555], [5.563, 3.87, 5.085], [4.366, 4.037, 7.383], [1.002, 2.441, 11.925], [4.326, 9.26, 6.138], [7.028, 4.199, 5.787], [9.547, 4.858, 8.938], [0.544, 7.698, 12.536], [3.38, 8.829, 8.503], [7.637, 2.713, 5.995], [5.482, 8.847, 10.202], [5.586, 8.394, 12.919], [1.472, 2.885, 6.055], [4.68, 3.941, 11.628], [7.5, 9.651, 11.713], [6.375, 8.428, 11.514], [0.607, 7.782, 6.188], [3.11, 4.532, 11.432], [0.201, 0.11, 6.31], [8.816, 10.184, 10.867], [2.893, 5.991, 12.012], [10.216, 2.447, 12.894], [7.67, 1.662, 12.996], [7.286, 7.114, 11.44], [1.792, 2.91, 7.647], [9.182, 0.542, 5.998], [5.912, 4.151, 10.522], [7.88, 2.187, 9.436], [9.522, 5.233, 7.408], [6.394, 2.756, 9.856], [0.881, 2.399, 10.282], [10.381, 8.952, 8.744], [7.81, 1.194, 6.495], [5.103, 0.162, 6.531], [3.623, 8.076, 7.077], [8.838, 3.445, 9.208], [8.538, 1.226, 10.532], [5.194, 0.178, 8.139], [0.514, 9.245, 5.474], [6.644, 5.122, 7.082], [0.252, 3.848, 5.582], [9.777, 5.136, 5.821], [3.248, 0.282, 11.874], [1.775, 3.892, 12.277], [8.309, 4.967, 5.099], [0.255, 4.52, 20.26], [5.467, 8.508, 22.09], [5.468, 5.789, 21.906], [1.971, 7.043, 23.488], [1.97, 5.79, 21.906], [5.991, 1.735, 15.085], [9.01, 5.341, 19.577], [5.465, 1.788, 23.479], [3.701, 10.026, 20.211], [3.716, 0.495, 23.844], [2.338, 0.488, 18.106], [7.216, 9.626, 22.376], [0.218, 4.381, 22.394], [1.965, 3.263, 22.097], [0.981, 5.891, 13.159], [7.214, 2.935, 23.914], [8.964, 1.788, 23.482], [8.967, 3.266, 22.101], [8.343, 8.556, 17.826], [5.93, 3.36, 19.284], [5.988, 0.182, 17.676], [7.216, 8.19, 23.91], [1.961, 0.54, 21.893], [8.971, 5.794, 21.912], [8.964, 0.541, 21.893], [1.969, 8.51, 22.09], [1.767, 5.513, 17.707], [0.215, 2.935, 23.915], [5.466, 0.537, 21.892], [7.374, 4.293, 20.316], [3.717, 4.378, 22.386], [2.456, 1.226, 19.841], [10.309, 6.961, 19.57], [5.683, 0.17, 19.664], [3.719, 8.192, 23.909], [1.96, 5.69, 19.716], [7.27, 1.361, 16.615], [9.224, 1.034, 19.819], [6.61, 3.011, 17.488], [3.516, 4.543, 20.268], [5.468, 7.042, 23.489], [0.225, 5.204, 14.905], [3.298, 7.212, 19.567], [4.395, 1.971, 19.509], [7.214, 0.493, 23.849], [3.72, 5.746, 23.861], [0.492, 1.88, 19.761], [7.391, 9.715, 20.315], [1.245, 8.532, 16.98], [3.718, 9.626, 22.372], [8.994, 5.049, 17.649], [8.192, 3.745, 14.375], [7.218, 5.747, 23.866], [5.49, 8.454, 18.823], [8.968, 8.513, 22.098], [10.262, 9.788, 20.167], [8.87, 8.331, 19.703], [5.468, 3.262, 22.095], [0.225, 5.747, 23.869], [1.964, 1.788, 23.481], [7.12, 1.7, 19.82], [6.386, 8.582, 16.912], [5.338, 6.679, 19.84], [7.488, 6.872, 19.919], [0.219, 9.628, 22.374], [0.212, 0.493, 23.849], [8.97, 7.045, 23.494], [1.042, 6.672, 16.209], [7.217, 4.38, 22.391], [5.466, 5.262, 18.585], [3.715, 2.936, 23.91], [0.222, 8.191, 23.908], [9.13, 1.444, 15.236], [9.722, 7.458, 15.679], [9.689, 9.488, 16.414], [8.966, 0.775, 17.835], [6.663, 6.99, 15.75], [6.392, 0.011, 13.713], [0.351, 2.932, 17.049], [4.535, 0.544, 12.765], [4.611, 7.011, 14.487], [7.404, 9.852, 15.628], [2.388, 9.397, 11.999], [3.15, 8.94, 18.044], [8.446, 5.655, 15.647], [4.453, 8.483, 16.24], [5.083, 4.95, 14.468], [9.47, 5.592, 12.405], [3.922, 3.718, 16.619], [6.095, 3.372, 13.612]]}, "structure_after_r2SCAN": {"cell_angstrom": [10.5, 10.5, 29.0], "elements": "Si O O Si O O O O O O O O O O Si O O O O Si O Si O Si O O O Si O O Si O Si Si O O O O O Si O O Si Si Si Si Si O O O O O O Si Si O O O Si Si Si Si O O O O O O Si Si O O O O O Hf O O Hf Hf O O O Hf Hf O Hf O Hf O O Hf O O O O O O O O O O Hf Hf O Hf O Hf Hf Hf O O Hf O O O O O O O O Hf O O O O O O Hf O O Hf O Hf Hf O Hf O Hf Hf Hf O O O O O Y O O Y Rb O Y O O Y Y O O O Rb Y", "tags": "011000001100101101111111010100100110011011101011111001101100001100000110122221121212221222111222221221211121111121112211121121211222111122212122111111111111111111", "positions_angstrom": [[5.218, 5.362, 7.85], [2.346, 6.806, 14.495], [8.845, 5.974, 9.829], [4.324, 3.213, 5.961], [1.137, 1.319, 5.777], [6.629, 0.207, 5.979], [0.399, 10.289, 7.931], [4.559, 6.758, 7.291], [2.97, 4.037, 9.822], [2.075, 1.38, 12.281], [2.836, 3.386, 5.319], [2.194, 7.564, 6.507], [0.909, 8.522, 9.91], [7.838, 1.337, 8.097], [1.596, 3.481, 9.159], [0.658, 4.797, 9.26], [4.456, 1.588, 6.09], [8.97, 9.293, 9.487], [7.158, 4.651, 11.477], [8.87, 2.42, 13.703], [5.494, 5.313, 9.442], [4.435, 9.806, 9.297], [3.645, 0.347, 10.244], [8.291, 5.893, 11.356], [0.028, 6.51, 5.358], [10.233, 10.06, 11.664], [10.154, 7.907, 7.512], [0.93, 8.914, 11.509], [5.563, 3.87, 5.085], [4.366, 4.037, 7.383], [1.031, 2.493, 11.851], [4.326, 9.26, 6.138], [7.028, 4.199, 5.787], [9.583, 4.882, 8.937], [0.54, 7.713, 12.449], [3.38, 8.829, 8.503], [7.637, 2.713, 5.995], [5.5, 8.88, 10.148], [5.586, 8.493, 12.836], [1.472, 2.885, 6.055], [4.71, 3.944, 11.573], [7.515, 9.704, 11.654], [6.392, 8.484, 11.456], [0.607, 7.782, 6.188], [3.164, 4.57, 11.352], [0.201, 0.11, 6.31], [8.844, 10.205, 10.832], [2.934, 6.042, 11.867], [10.203, 2.574, 12.731], [7.652, 1.778, 12.847], [7.289, 7.162, 11.388], [1.792, 2.91, 7.647], [9.182, 0.542, 5.998], [5.95, 4.169, 10.493], [7.927, 2.209, 9.419], [9.522, 5.233, 7.408], [6.443, 2.783, 9.829], [0.933, 2.426, 10.22], [10.381, 8.952, 8.744], [7.81, 1.194, 6.495], [5.103, 0.162, 6.531], [3.623, 8.076, 7.077], [8.892, 3.461, 9.198], [8.618, 1.247, 10.486], [5.194, 0.178, 8.139], [0.514, 9.245, 5.474], [6.644, 5.122, 7.082], [0.252, 3.848, 5.582], [9.777, 5.136, 5.821], [3.226, 0.317, 11.836], [1.851, 3.914, 12.209], [8.309, 4.967, 5.099], [0.387, 4.718, 19.979], [5.602, 8.694, 21.792], [5.604, 5.974, 21.607], [2.106, 7.229, 23.189], [2.105, 5.975, 21.607], [6.013, 1.826, 14.95], [9.15, 5.531, 19.31], [5.6, 1.974, 23.18], [3.81, 10.22, 19.908], [3.851, 0.68, 23.545], [2.464, 0.704, 17.801], [7.352, 9.811, 22.078], [0.353, 4.566, 22.095], [2.1, 3.449, 21.798], [1.052, 5.936, 13.069], [7.349, 3.121, 23.615], [9.099, 1.974, 23.183], [9.102, 3.452, 21.802], [8.463, 8.72, 17.546], [6.044, 3.569, 18.993], [6.081, 0.331, 17.408], [7.351, 8.375, 23.611], [2.096, 0.725, 21.594], [9.106, 5.98, 21.613], [9.099, 0.727, 21.594], [2.104, 8.696, 21.791], [1.905, 5.607, 17.46], [0.35, 3.12, 23.616], [5.601, 0.723, 21.593], [7.512, 4.475, 20.016], [3.852, 4.564, 22.087], [2.591, 1.423, 19.542], [10.442, 7.154, 19.251], [5.805, 0.351, 19.39], [3.854, 8.377, 23.61], [2.114, 5.854, 19.442], [7.373, 1.52, 16.443], [9.358, 1.218, 19.546], [6.716, 3.228, 17.192], [3.658, 4.694, 19.969], [5.603, 7.227, 23.19], [0.312, 5.256, 14.783], [3.428, 7.387, 19.286], [4.525, 2.156, 19.197], [7.349, 0.679, 23.55], [3.856, 5.932, 23.562], [0.615, 2.073, 19.47], [7.536, 9.921, 20.017], [1.337, 8.668, 16.742], [3.853, 9.812, 22.074], [9.172, 5.234, 17.382], [8.218, 3.836, 14.252], [7.353, 5.932, 23.568], [5.608, 8.649, 18.576], [9.103, 8.698, 21.8], [10.403, 9.976, 19.879], [9.008, 8.516, 19.418], [5.603, 3.448, 21.796], [0.36, 5.933, 23.57], [2.099, 1.974, 23.182], [7.241, 1.891, 19.477], [6.512, 8.727, 16.684], [5.471, 6.872, 19.576], [7.624, 7.066, 19.649], [0.354, 9.814, 22.076], [0.348, 0.679, 23.551], [9.105, 7.23, 23.196], [1.087, 6.799, 16.054], [7.352, 4.566, 22.092], [5.601, 5.482, 18.302], [3.85, 3.121, 23.611], [0.357, 8.376, 23.609], [9.194, 1.533, 15.025], [9.805, 7.591, 15.417], [9.792, 9.653, 16.112], [9.09, 0.912, 17.574], [6.737, 7.132, 15.516], [6.38, 0.114, 13.603], [0.463, 3.059, 16.744], [4.498, 0.632, 12.712], [4.653, 7.12, 14.391], [7.512, 9.99, 15.399], [2.398, 9.416, 11.969], [3.259, 9.136, 17.774], [8.522, 5.799, 15.412], [4.567, 8.676, 16.005], [5.063, 5.047, 14.344], [9.461, 5.662, 12.393], [3.908, 3.673, 16.407], [6.109, 3.475, 13.557]]}, "run_times": ["melt and quench of 2 cells with the learned potential PET-MAD, 64 runs (162 atoms): 2,376 to 4,956 s each on 4 vCPUs (AMD EPYC, Intel Xeon).", "r²SCAN relaxation, 126 runs (162 atoms): 130 to 880 s each on 16 vCPUs (AMD EPYC, Intel Xeon).", "HSE06 single point, 4 runs (162 atoms): 788 to 1,684 s each on 16 vCPUs (Intel Xeon)."]}